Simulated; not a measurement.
{"formula": "LaTaB4", "space_group": "P6/mmm", "property": "electric field gradients and quadrupole couplings", "method": {"name": "r²SCAN", "program": "dft", "known_error": "In our tests on 74 crystals, 83 quadrupole couplings of various elements lay typically 10% from the measured ones, and within 25% four times in five, though small ones can be far off."}, "notes": ["The gradients are for atoms at rest. Vzz is the tensor's principal value of largest size. A coupling is the size of eQVzz/h, for the isotope's tabulated quadrupole moment Q (Stone, IAEA, INDC(NDS)-0833, 2021).", "Spin–orbit coupling is left out, which can move the gradients at and beside Ta. In our tests it moved some heavy elements' by next to nothing, and Bi's in Bi₂Se₃ by over half."], "caution": "Some of these results are doubtful; see the notes after them.", "values": {"sites": {"La": {"Vzz_1e21_V_per_m2": -23.7, "asymmetry": 0.0, "isotope": "139La", "quadrupole_coupling_size_MHz": 118, "highest_NQR_line_MHz": 25.3}, "Ta": {"Vzz_1e21_V_per_m2": 4.01, "asymmetry": 0.0, "isotope": "181Ta", "quadrupole_coupling_size_MHz": 307, "highest_NQR_line_MHz": 65.8}, "B": {"Vzz_1e21_V_per_m2": 0.22, "asymmetry": 0.0, "Vzz_axis": "along c", "isotope": "11B", "quadrupole_coupling_size_MHz": 0.215, "highest_NQR_line_MHz": 0.107}}}, "structure": {"cell": {"a": 3.14, "c": 7.826}, "sites": [["La", "1a", 0, 0, 0], ["Ta", "1b", 0, 0, 0.5], ["B", "4h", "1/3", "2/3", 0.2898]], "relaxed_in": "r²SCAN", "starting_structure": "a calculated one from the Open Quantum Materials Database"}, "ground_state": {"method": "r²SCAN", "program": "dft", "energy_above_hull_meV_per_atom": 52, "magnetic_order": "none"}, "notes_on_the_results": {"notes": ["By Löwdin's projections, B's p orbital along the axis of Vzz holds 0.87 electrons, and the two across it 0.84 each on average. These counts move charge from anions to cations, so they compare only between sites with like neighbours, and to about 0.03 electron. In our tests an imbalance of under 0.2 electron followed the gradient poorly.", "At La and Ta, a coarser mesh of k-points may change the gradient by up to a quarter, or by 0.04 × 10²¹ V/m² where it is small."]}, "run_times": {"this_property": ["r²SCAN single point with electric field gradients, 2 runs (6 atoms): 10 s (7,436 k-points) and 12 s (3,200 k-points) on 4 vCPUs (AMD EPYC).", "r²SCAN single point (6 atoms, 1,792 k-points): 7 s on 4 vCPUs (AMD EPYC).", "Together these used 1.9 vCPU-minutes."]}}